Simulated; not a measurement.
{"formula": "Ti4MoFe3", "space_group": "P4/mmm", "property": "Bader charges", "method": {"name": "r²SCAN, with Bader's analysis of the density", "program": "our DFT code", "known_error": "In our tests on over 100 crystals, our DFT code's and VASP's mean charges of an element differed by 0.01 e in the median, and by about 0.3 e at most, in perchlorates, where our DFT code's match a calculation with all the electrons."}, "notes": ["Sites are numbered by element in the order of the structure's list, and are given only where an element's atoms differ by 0.05 e or more.", "A Bader charge is not an oxidation state: in a salt it's usually smaller, and in an alloy it also counts how the atoms share the space.", "Our own script averages the atoms' charges, and gives any maximum of the density on a bond between two like atoms of a non-metal or metalloid to those atoms.", "Electrons between the atoms, as in an electride, count as an atom's unless the density has a maximum there.", "The remaining notes are on the crystal's structure and ground state.", "r²SCAN puts the magnetic metals Cr, Fe and Co too low in energy beside many of their compounds, so one that has been made can seem unstable, most of all where that element is among its competing phases."], "values": {"mean_charges_e": {"Ti": 1.25, "Mo": -1.05, "Fe": -1.32}, "charges_of_unlike_sites_e": {"Ti1": 1.19, "Ti2": 1.31}, "mean_basin_volumes_Å3": {"Ti": 9.7, "Mo": 19.7, "Fe": 16.5}}, "structure": {"cell": {"a": 2.977, "c": 12.161}, "sites": [["Ti", "2g", 0, 0, 0.1385], ["Ti", "2g", 0, 0, 0.3796], ["Mo", "1c", 0.5, 0.5, 0], ["Fe", "1d", 0.5, 0.5, 0.5], ["Fe", "2h", 0.5, 0.5, 0.2605]], "relaxed_in": "r²SCAN", "starting_structure": "a calculated one from the Alexandria database"}, "ground_state": {"method": "r²SCAN", "program": "our DFT code", "energy_above_hull_meV_per_atom": 55, "magnetic_order": "none"}, "run_times": {"this_property": ["Our DFT code, r²SCAN single point with Bader charges (8 atoms, 864 k-points): 23 s on 4 vCPUs (AMD EPYC)."]}}